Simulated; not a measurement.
{"formula": "La8Ir3PdTe4", "space_group": "R-3m", "property": "plasma frequency and Fermi velocity", "method": {"name": "r²SCAN+rVV10", "program": "The DFT code and BoltzTraP2 26.3.1", "known_error": "In our tests on 28 metals, its plasma frequencies missed the measured ones by 13% in the median and were mostly too high, most of all in the magnets Fe and FeSn, at 1.7 and 2.6 times the measured."}, "notes": ["BoltzTraP2 interpolated the bands from 1024 irreducible k-points. The sums over the Fermi surface are at 300 K, without spin–orbit coupling. The plasma frequency is Drude's, unscreened. All electrons are taken to have one mean free path λ, which isn't calculated. Correlations that make electrons heavier are left out."], "values": {"plasma_frequency_eV": 3.39, "rms_fermi_velocity_1e5_m_per_s": 4.05, "resistivity_times_mean_free_path_1e-16_ohm_m2": 18.6, "lowest_plasma_frequency_eV": 3.31, "highest_plasma_frequency_eV": 3.54, "resistivity_times_mean_free_path_along_best_axis_1e-16_ohm_m2": 15.9, "resistivity_times_mean_free_path_along_worst_axis_1e-16_ohm_m2": 20.3}, "structure": {"cell": {"a": 8.565, "c": 22.81}, "sites": [["La", "6c", 0, 0, 0.2366], ["La", "18h", 0.1618, 0.8382, 0.0963], ["Ir", "9d", 0.5, 0, 0.5], ["Pd", "3b", 0, 0, 0.5], ["Te", "3a", 0, 0, 0], ["Te", "9e", 0.5, 0, 0]], "relaxed_in": "r²SCAN+rVV10", "starting_structure": "a calculated one from the Alexandria database"}, "ground_state": {"method": "r²SCAN+rVV10", "program": "dft", "energy_above_hull_meV_per_atom": 39, "magnetic_order": "none"}, "notes_on_the_results": {"notes": ["The plasma frequency is 3.31 eV in the ab plane and 3.54 along c, with a root mean square of 3.39. On their own k-mesh, these sums have 0.81 states per eV and atom at the Fermi level.", "The resistivity times λ is 20.3 × 10⁻¹⁶ Ω m² in the ab plane and 15.9 along c, with a harmonic mean of 18.6."]}, "run_times": {"this_property": ["r²SCAN+rVV10 single point with band energies, 11 runs (16 atoms, 100 k-points): from 25 s (bands at 28 k-points) to 2.1 min (bands at 320 k-points) on 16 vCPUs, summing to 13 min.", "BoltzTraP2, band interpolation and Boltzmann transport, 5 runs (16 atoms, 7 bands): from 3 s (28 irreducible k-points) to 12 s (1,024 irreducible k-points) on 4 vCPUs, summing to 24 s.", "Together these used 3.4 vCPU-hours."]}}